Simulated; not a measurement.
{"formula": "CdO", "space_group": "Fm-3m", "property": "relaxed structure and ground state", "method": {"name": "r²SCAN", "program": "ABINIT 10.8.3", "in_general": "The crystal is relaxed with density functional theory in ABINIT, a plane-wave PAW code, using r²SCAN, a meta-GGA functional, with spin. DFT starts from a learned potential's guess (PET-MAD or PET-OMat) where that lies near the starting structure, and from the starting structure too where the guess goes far. A few collinear magnetic orders are tried wherever a moment survives, and the relaxation keeps the starting symmetry unless such an order lowers it. All this is at 0 K, for perfectly ordered crystals, without zero-point energy, spin–orbit coupling, a Hubbard U or long-range dispersion forces. ABINIT's PAW files are the JTH set, which was made with PBE.", "caveats": ["With this program's PAW files, the formation energies of some oxides, nitrides and fluorides lay 0.04 to 0.07 eV per atom from another program's in tests."]}, "values": {"volume_Å3_per_atom": 13.04, "density_g_per_cm3": 8.17, "formation_energy_eV_per_atom": -1.251, "band_gap_eV": 0.0, "magnetic_order": "none"}, "structure": {"cell": {"a": 4.708}, "sites": [["Cd", "4a", 0, 0, 0], ["O", "4b", 0.5, 0.5, 0.5]], "relaxed_in": "r²SCAN", "starting_structure": "a measured one from the Crystallography Open Database", "before_relaxation": {"space_group": "Fm-3m", "cell": {"a": 4.696}, "sites": [["Cd", "4a", 0, 0, 0], ["O", "4b", 0.5, 0.5, 0.5]]}}, "measured": ["Measured at an unlisted temperature: a = 4.696 Å (Zhang, Physics and Chemistry of Minerals, 1999; COD 9006671). The relaxed volume is 0.8% larger."], "notes_on_the_results": {"notes": ["Relaxed CdO: space group Fm-3m, 2 atoms in the primitive cell, 13.04 Å³ per atom, 8.17 g/cm³", "Neighbours: Cd has 6 O at 2.35 Å [CdO₆ octahedron]. O has 6 Cd at 2.35 Å. The shortest Cd–Cd distance is 3.33 Å.", "Formation energy: −1.251 eV per atom, from hcp Cd (space group P6_3/mmc) and O₂ molecules.", "Magnetism: no moments. No lower state came from starting with parallel spins.", "Band gap (r²SCAN): none, or under 0.05 eV, as the valence and conduction bands touch or nearly do. The density of states at the Fermi level, averaged over about 0.1 eV, is under 0.02 per eV per atom."]}, "run_times": {"this_calculation": ["ABINIT, r²SCAN single point, 3 runs (2 atoms, light settings): from 15 s (8×8×8 k-mesh) to 32 s (6×6×6 k-mesh, spin-polarised) on 16 vCPUs, summing to 70 s.", "The learned potential PET-OMat, finite-difference Hessian to precondition DFT's relaxation, 2 runs (2 atoms): 8 to 9 s each on 4 vCPUs (AMD EPYC).", "ABINIT, r²SCAN relaxation, 2 runs (2 atoms): 25 s (12×12×12 k-mesh, 2 steps) and 36 s (16×16×16 k-mesh, 1 step) on 16 vCPUs.", "ABINIT, r²SCAN single point with band energies (2 atoms, 12×12×12 k-mesh, bands at 620 k-points): 32 s on 16 vCPUs (Intel Xeon).", "Together these used 45 vCPU-minutes."]}}